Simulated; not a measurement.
{"formula": "PtSnO4", "space_group": "C2/m", "property": "electric field gradients and quadrupole couplings", "method": {"name": "r²SCAN+rVV10", "program": "dft", "known_error": "In our tests on 74 crystals, 83 quadrupole couplings of various elements lay typically 10% from the measured ones, and within 25% four times in five, though small ones can be far off."}, "notes": ["The gradients are for atoms at rest. Vzz is the tensor's principal value of largest size. A coupling is the size of eQVzz/h, for the isotope's tabulated quadrupole moment Q (Stone, IAEA, INDC(NDS)-0833, 2021). A site's number counts its element's sites in the structure's order.", "Spin–orbit coupling is left out, which can move the gradients at and beside Pt and Sn. In our tests it moved some heavy elements' by next to nothing, and Bi's in Bi₂Se₃ by over half.", "The remaining notes are on the crystal's structure and ground state.", "In our tests on compounds of Rh, Ir, Pd, Pt or Au with oxygen or a halogen, the gap in r²SCAN+rVV10 was typically 30 to 50% narrower than HSE06's, which may itself be too wide."], "caution": "Some of these results are doubtful; see the notes after them.", "structure": {"cell": {"a": 8.518, "b": 3.174, "c": 5.467, "beta": 102.75}, "sites": [["Pt", "2a", 0, 0, 0], ["Sn", "2d", 0, 0.5, 0.5], ["O", "4i", 0.1171, 0, 0.3643], ["O", "4i", 0.3873, 0, 0.1172]], "relaxed_in": "r²SCAN+rVV10", "starting_structure": "a calculated one from the Alexandria database"}, "values": {"sites": {"Pt": {"Vzz_1e21_V_per_m2": null}, "Sn": {"Vzz_1e21_V_per_m2": 16.4, "asymmetry": 0.17}, "O1": {"Vzz_1e21_V_per_m2": 7.55, "asymmetry": 0.97, "isotope": "17O", "quadrupole_coupling_size_MHz": 4.68, "highest_NQR_line_MHz": 1.24}, "O2": {"Vzz_1e21_V_per_m2": -10.2, "asymmetry": 0.49, "Vzz_axis": "at 73° to its shortest bond (to Pt)", "isotope": "17O", "quadrupole_coupling_size_MHz": 6.29, "highest_NQR_line_MHz": 1.81}}}, "ground_state": {"method": "r²SCAN+rVV10", "program": "dft", "energy_above_hull_meV_per_atom": 132, "magnetic_order": "none"}, "notes_on_the_results": {"notes": ["In 10²¹ V/m², Vzz comes out as −10.2 (asymmetry 0.12) at Pt. That isn't given as a value, since it's what is left of large parts that cancel, on which our codes have disagreed.", "By Löwdin's projections, O1's p orbital along the axis of Vzz holds 1.54 electrons, and the two across it 1.71 each on average; O2's p orbital along the axis of Vzz holds 1.78 electrons, and the two across it 1.55 each on average. These counts move charge from anions to cations, so they compare only between sites with like neighbours, and to about 0.03 electron. In our tests such counts followed large changes of a gradient, but not always those of about 10%.", "Where the asymmetry is near 1, Vzz's sign and axis say little.", "The remaining notes are on the crystal's structure and ground state.", "Another structure of this formula, one from OQMD in space group Cmmm, lies 102 meV per atom below the crystal."]}, "run_times": {"this_property": ["r²SCAN+rVV10 single point with electric field gradients (6 atoms, 576 k-points): 17 s on 4 vCPUs (Intel Xeon).", "r²SCAN+rVV10 single point (6 atoms, 576 k-points): 25 s on 4 vCPUs (Intel Xeon).", "Together these used 2.8 vCPU-minutes."]}}